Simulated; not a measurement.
{"formula": "Li2CuPdO4", "space_group": "P2/m", "property": "magnetic ground state among collinear orders", "method": {"name": "r²SCAN", "program": "dft", "known_error": "On insulators without a U in our tests, it told rightly whether a magnet has a net moment or is an antiferromagnet in 124 of 135, missed measured ordered moments by 0.4 μB on average, and gave an order to 9 of 22 that really have none. Its competing phases and elements may have used any of our builds. Put on one zero, their energies agreed within 0.13 meV per atom in nine of ten, but about one magnetic run in fifty ended in another state."}, "notes": ["The moments are spins alone, and a site's is that within a sphere whose radius is about 0.4 of its atom's shortest bond.", "A label such as O2 counts that element's sites, in the structure's order.", "r²SCAN binds monovalent Cu in oxides too weakly against divalent Cu and the metal, by about 0.1 eV for each Cu atom in our test against measurement. So it makes Cu₂O unstable against CuO and Cu, though the real one is stable."], "caution": "Some of these results are doubtful; see the notes after them.", "structure": {"cell": {"a": 5.293, "b": 2.882, "c": 5.653, "beta": 118.64}, "sites": [["Li", "1a", 0, 0, 0], ["Li", "1h", 0.5, 0.5, 0.5], ["Cu", "1c", 0, 0, 0.5], ["Pd", "1e", 0.5, 0.5, 0], ["O", "2m", 0.4473, 0, 0.2202], ["O", "2n", 0.0682, 0.5, 0.7574]], "relaxed_in": "r²SCAN", "starting_structure": "a calculated one from the Alexandria database"}, "values": {"magnetic_order": "antiferromagnetic", "kind_of_order_is_decided_in_this_method": true, "net_moment_μB_per_formula_unit": 0.0, "site_moments_μB": {"Cu": [0.63, -0.63], "O2": [0.18, -0.18, 0.0]}, "list_of_orders": [{"order": "spins opposed in half of the Cu–Cu pairs at 2.88 Å, none at 5.29 Å and all at 5.58 Å", "energy_meV_per_magnetic_atom": -4.2}, {"order": "the ground state's order (spins opposed in half of the Cu–Cu pairs at 2.88 Å, half at 5.29 Å and half at 5.58 Å)", "energy_meV_per_magnetic_atom": -3.9}, {"order": "spins opposed in half of the Cu–Cu pairs at 2.88 Å, half at 5.29 Å and all at 5.58 Å", "energy_meV_per_magnetic_atom": -3.7}, {"order": "spins opposed in half of the Cu–Cu pairs at 2.88 Å, all at 5.29 Å and all at 5.58 Å", "energy_meV_per_magnetic_atom": -3.3}, {"order": "parallel spins", "energy_meV_per_magnetic_atom": 0}, {"order": "spins opposed in all of the Cu–Cu pairs at 2.88 Å, none at 5.29 Å and all at 5.58 Å", "energy_meV_per_magnetic_atom": 10.3}]}, "ground_state": {"method": "r²SCAN", "program": "dft", "energy_above_hull_meV_per_atom": 41}, "notes_on_the_results": {"notes": ["By their coarse meshes of k-points, the list's energies can be several meV off.", "Spins are opposed in half of the Cu–Cu pairs at 2.88 Å. The spins form (1 1 −2) layers 2.0 Å apart, two up and two down.", "This is the lowest state found from 13 collinear starts. The list's distances and energies, per Cu, are from rougher runs with fewer k-points, on the structure relaxed from parallel spins. With the two compared states relaxed and with the full k-points, this state lies 4.9 meV per Cu below parallel spins. The order that is lowest in the list has no final run to set against this one, so the pattern of the opposed spins is in doubt. The list leaves out further states, from −2.0 up.", "By our own fit to the orders' energies, the couplings compete. So a non-collinear order, which this search leaves out, is likely to be lower.", "Without a U, the gap in r²SCAN of a compound with moments on an open d shell can be several times too narrow."]}}